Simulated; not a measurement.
{"formula": "CsLiLa2Se4", "space_group": "Cmcm", "property": "effective masses", "method": {"name": "r²SCAN+rVV10 without spin–orbit coupling or phonons, as the bare bands' conductivity masses, averaged over each edge's carriers at 300 K", "program": "The DFT code and BoltzTraP2 26.3.1", "known_error": "In our tests against HSE06 with spin–orbit coupling, r²SCAN's mean masses were 8% off for the electrons of 12 semiconductors and 13% off for the holes of nine, which were mostly too light."}, "notes": ["A carrier's mass is the harmonic mean over directions.", "The distance to the next band is the least at one k-point, among the states within 0.1 eV of the edge.", "Coordinates of k are in the reciprocal axes of the conventional cell.", "The remaining notes are on the crystal's structure and ground state.", "The gap in r²SCAN+rVV10 is typically 20 to 30% too narrow, by our tests."], "structure": {"cell": {"a": 4.414, "b": 14.864, "c": 15.086}, "sites": [["Cs", "4c", 0, 0.106, 0.25], ["Li", "4c", 0, 0.831, 0.25], ["La", "8f", 0, 0.3662, 0.0595], ["Se", "4a", 0, 0, 0], ["Se", "4c", 0, 0.4167, 0.25], ["Se", "8f", 0, 0.2596, 0.608]], "relaxed_in": "r²SCAN+rVV10", "starting_structure": "a calculated one from the Alexandria database"}, "values": {"electron_mass_mₑ": 0.71, "electron_masses_by_direction_mₑ": {"along a": 0.39, "along b": 0.91, "along c": 1.9}, "electron_density_of_states_mass_mₑ": 0.84, "effective_density_of_conduction_states_at_300_K_per_cm3": 1.9e+19, "conduction_bottom_at": "zone-boundary point k = (0, 1, 0)", "distance_to_the_next_conduction_band_eV": 0.0, "hole_mass_mₑ": 1.5, "hole_masses_by_direction_mₑ": {"along c": 0.78, "along a": 2.2, "along b": 3.6}, "hole_density_of_states_mass_mₑ": 2.7, "effective_density_of_valence_states_at_300_K_per_cm3": 1.1e+20, "valence_top_at": "near k = (0, 1, 0.39)", "distance_to_the_next_valence_band_eV": 0.0}, "ground_state": {"method": "r²SCAN+rVV10", "program": "dft", "energy_above_hull_meV_per_atom": 0, "magnetic_order": "none"}, "run_times": {"this_property": ["r²SCAN+rVV10 single point with band energies, 6 runs (16 atoms, 24 k-points): from 19 s (bands at 243 k-points) to 60 s (bands at 153 k-points) on 16 vCPUs, summing to 4.4 min.", "r²SCAN+rVV10 single point with band energies (16 atoms, 24 k-points, bands at 1 k-point): 25 s on 4 vCPUs (Intel Xeon).", "BoltzTraP2, band interpolation and Boltzmann transport (16 atoms, 8 bands, 651 irreducible k-points): 28 s on 4 vCPUs (Intel Xeon).", "Together these used 74 vCPU-minutes."]}}